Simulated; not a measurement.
{"formula": "NaBa3Nd3Si6O20", "space_group": "Ama2", "property": "Bader charges", "method": {"name": "r²SCAN, with Bader's analysis of the density", "program": "our DFT code", "known_error": "In our tests on ten compounds of lanthanides with 4f in the core, our DFT code's charge on the lanthanide was 0.03 to 0.08 e higher than VASP's, and no other element's differed by more."}, "notes": ["Sites are numbered by element in the order of the structure's list, and are given only where an element's atoms differ by 0.05 e or more.", "A Bader charge is not an oxidation state: in a salt it's usually smaller, and in an alloy it also counts how the atoms share the space.", "Our own script averages the atoms' charges, and gives any maximum of the density on a bond between two like atoms of a non-metal or metalloid to those atoms.", "The remaining notes are on the crystal's structure and ground state.", "Nd is calculated as trivalent, with its 4f electrons held in the core, so their moment and levels are left out. Its PAW file is pslibrary's, regenerated with an added f projector that was set by agreement with VASP.", "The gap in r²SCAN is usually too narrow, but the 4f levels that are left out, above all Pr's and Tb's, can really lie inside a wide gap, and make the real one narrower still."], "structure": {"cell": {"a": 14.87, "b": 24.252, "c": 5.594}, "sites": [["Na", "4b", 0.25, 0.1119, -0.0028], ["Ba", "4b", 0.25, 0.4162, 0.0746], ["Ba", "8c", 0.1135, 0.2564, 0.0749], ["Nd", "4a", 0, 0, 0.6525], ["Nd", "8c", 0.0317, 0.3887, 0.6454], ["Si", "4b", 0.25, 0.1885, 0.5482], ["Si", "4b", 0.25, 0.3176, 0.6085], ["Si", "8c", 0.0577, 0.1527, 0.6077], ["Si", "8c", 0.1417, 0.4991, 0.5851], ["O", "4b", 0.25, 0.0156, 0.0885], ["O", "4b", 0.25, 0.1895, 0.2647], ["O", "4b", 0.25, 0.2497, 0.6779], ["O", "4b", 0.25, 0.3224, 0.322], ["O", "8c", 0.0044, 0.1751, 0.8404], ["O", "8c", 0.0305, 0.091, 0.5269], ["O", "8c", 0.0334, 0.1904, 0.3771], ["O", "8c", 0.0851, 0.0523, -0.0013], ["O", "8c", 0.1112, 0.4733, 0.8398], ["O", "8c", 0.1214, 0.4511, 0.386], ["O", "8c", 0.163, 0.3421, 0.7488], ["O", "8c", 0.1657, 0.1564, 0.6758]], "relaxed_in": "r²SCAN", "starting_structure": "a calculated one from the Materials Project"}, "values": {"mean_charges_e": {"Na": 0.9, "Ba": 1.66, "Nd": 2.28, "Si": 3.31, "O": -1.63}, "charges_of_unlike_sites_e": {"O1": -1.72, "O2": -1.64, "O3": -1.7, "O4": -1.63, "O5": -1.61, "O6": -1.58, "O7": -1.61, "O8": -1.61, "O9": -1.61, "O10": -1.6, "O11": -1.61, "O12": -1.71}, "mean_basin_volumes_Å3": {"Na": 9.8, "Ba": 25.0, "Nd": 16.5, "Si": 2.8, "O": 17.1}}, "ground_state": {"method": "r²SCAN", "program": "our DFT code", "energy_above_hull_meV_per_atom": 1, "magnetic_order_without_4f_moments": "none"}, "notes_on_the_results": {"notes": ["The basins leave out 2% of the cell, where the density is under 0.001 electrons per bohr³."]}, "run_times": {"this_property": ["Our DFT code, r²SCAN single point with Bader charges (66 atoms, 40 k-points): 91 s on 16 vCPUs (AMD EPYC)."]}}